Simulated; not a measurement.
{"formula": "TlAgFeBr4", "space_group": "I-4", "property": "band gap", "method": {"name": "HSE06, without phonons or spin–orbit coupling, but for the values that name the coupling", "program": "dft", "known_error": "In our tests on 44 magnetic insulators of 3d metals, HSE06 missed the measured gap, mostly an edge of absorption, by 0.7 eV on average, and was usually too wide."}, "notes": ["The least direct gap is taken within one spin.", "HSE06's band edges were sought on its k-mesh, at points where the ground state's bands lie at or near their edges, and where its own levels pointed to a narrower gap. So a place that symmetry doesn't fix is usually taken from those bands, and is only rough.", "Excitations within a partly filled d shell can absorb light far below this gap.", "That is with the moments along c, and is only an estimate, since a magnet's band edges may be other states in the two methods.", "Coordinates of k are in the reciprocal axes of the conventional cell.", "The remaining notes are on the crystal's structure and ground state.", "r²SCAN+U+rVV10 can choose the wrong magnetic order, or give one to a crystal that really has none."], "caution": "The crystal's structure or ground state is in some doubt; see the notes after the results.", "values": {"band_gap_eV": 3.43, "gap_type": "between opposite spins", "valence_top_at": "Γ", "conduction_bottom_at": "near k = (0, 0, 0.67)", "least_direct_gap_eV": 3.49, "least_direct_gap_at": "zone-boundary point k = (0, 0, 1)", "band_gap_with_spin_orbit_eV": 3.41, "sizes_of_the_largest_moments_within_atomic_spheres_μB": {"Fe": 3.57}}, "structure": {"cell": {"a": 7.531, "c": 8.103}, "sites": [["Tl", "2a", 0, 0, 0], ["Ag", "2b", 0, 0, 0.5], ["Fe", "2c", 0, 0.5, 0.25], ["Br", "8g", 0.1903, 0.2514, 0.3483]], "relaxed_in": "r²SCAN+U+rVV10 (U = 2.5 eV on Fe)", "starting_structure": "a calculated one from the Alexandria database"}, "ground_state": {"method": "r²SCAN+U+rVV10", "program": "dft", "energy_above_hull_meV_per_atom": 122, "band_gap_eV": 2.27, "band_gap_with_spin_orbit_eV": 2.24, "magnetic_order": "ferromagnetic", "kind_of_order_is_decided_in_this_method": false}, "notes_on_the_results": {"notes": ["The valence top is in the majority spin, and the conduction bottom in the other.", "The gap with spin–orbit coupling is HSE06's, less the 0.02 eV that the coupling takes from the gap in r²SCAN+U+rVV10 on this structure.", "The remaining notes are on the crystal's structure and ground state.", "The crystal's relaxation moved far from the starting structure.", "The magnetic order is undecided, since the lowest states are too close to rank with confidence.", "The gap depends on the order: in r²SCAN+U+rVV10 and on the same k-points, another state, with opposed spins and no net moment, has a gap that is 0.10 eV wider."]}, "run_times": {"this_property": ["HSE06 single point with band energies (7 atoms, 3×3×3 k-mesh, bands at 7 k-points, spin-polarised): 35 s on 16 vCPUs (Intel Xeon)."]}}